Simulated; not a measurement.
{"fragment": "SiH3SiH2SiH2", "formula": "Si3H7", "covered_by": "Br*, 8 in the cell, or 6.4 a nm²", "face": "tetragonal WSi₂(112)", "about": "Part of a network of reactions for the thermal atomic layer deposition of WSi2 on itself. The slab was cut from the crystal at rev-vdW-DF2's lattice (a = 3.226, c = 7.858 Å), and is 8.4 Å thick, with its lowest 57% of atoms held and Si outermost. In rev-vdW-DF2 it had the lowest surface energy of 19 endings of 9 low-index faces that aren't polar, each in its smallest cell, at chemical potentials midway between those of the film's equilibria with its two neighbouring solids. In rev-vdW-DF2's tests of this slab with Cl, CO and an adatom, a finer k-mesh than the energies' moved an energy of adsorption by up to 0.005 eV (0.3%), a wider cell (where the site was the same) by 0.04 eV (2.4%), and more held layers by 0.09 eV (5.5%), where the percentages are of those energies' mean size. Its outer atoms shift off their symmetric places, in patterns that lie within 0.02 eV a cell of one another. The film is taken to be this form of the crystal, though it may grow in another, or be amorphous.", "method": "Plane-wave PAW DFT in our DFT code. rev-vdW-DF2 made the structures and vibrations, from starts that learned potentials proposed, and r²SCAN+rVV10, optB88-vdW and RPBE are single points on those structures. optB88-vdW is close kin to rev-vdW-DF2, so their agreement shows little. RPBE has no dispersion, so it binds large fragments too weakly, to the slab and to each other. A star marks what is adsorbed. Energies are electronic, with no zero-point energy unless they say so. PET-MAD ran with D3 dispersion. The slab is W24Si60, with its lowest 48 atoms held, in a cell of 1.24 nm² by 27.5 Å, with a dipole correction. Its k-mesh is 2×2 shifted for structures and 3×3 for energies, which are extrapolated from a Gaussian smearing of 0.2 eV. Each energy had a search for lower electronic states. rev-vdW-DF2's also tested for a magnet, and the other methods have spin only where it found one. In a bond or a structure the slab's atoms are marked (s) and the layer's (l), and z is from the slab's highest atom under the layer alone. Atoms count as bonded within 1.22 times the sum of their covalent radii plus 0.1 Å, and hollows of different stacking aren't told apart. Wavenumbers are with the slab held still, so by the reduced mass the stretch of a bond to one of its atoms is too low, by up to about half where that atom is much the lighter. The layer is held still too, so the stretch of a heavy atom's bond to one of its light atoms can be several times too low. The layer's copies are spectators, and whatever the equation names is added to them. Every structure has that same count, which stay whole on the slab but are arranged anew, and its energy is taken against the layer alone, as its own search arranged it, which needn't be the lowest way. What is added can squeeze the spectators into the rest of a small cell, which can cost more than on a wide face at this coverage. Only a metal atom that is added, bare or in a complex, may bond to spectators, and not if one of its ligands is their like. Any other bond to one counts as another species, and so as another step. Whether such a layer would form, or last at a process's temperature, isn't tested here.", "the_layer_alone_in_rev-vdW-DF2": {"copies_by_their_bonds": {"Br to 1 Si": 6, "Br to 1 Si and 1 W": 2}, "it_rebuilds_the_face": "It moves atoms of the slab by up to about 0.9 Å."}, "known_errors": ["Against 9 binding energies of H, O and small molecules on Ru, Rh and Ir, derived from measurements, the mean absolute error was 0.33 eV (29% of the mean size) in rev-vdW-DF2, 0.49 (43%) in r²SCAN+rVV10, 0.33 (29%) in optB88-vdW and 0.29 (25%) in RPBE. In rev-vdW-DF2, all of them were too strong. RPBE's error is mostly that of NH₃ and two alkanes, which it binds too weakly or not at all. In rev-vdW-DF2, 7 differences between them of over 0.2 eV (0.61 on average) were 25% off, and 100% had the right sign. So rev-vdW-DF2 missed our pass mark (0.2 eV and 25%, with differences under 50% off and 85% right in sign). Trends between faces are barely tested. No measured case had a halogen, a precursor or a large ligand, or was on Mo or a compound.", "That check is of clean faces. Among spectators only two values were checked, water's binding among O on Ru and CO's barrier to burning among O on Rh (with 0.44 of a layer, against the measured 0.5), and the mean absolute error was 0.18 eV (20% of the mean size) in rev-vdW-DF2, 0.33 (37%) in r²SCAN+rVV10, 0.18 (21%) in optB88-vdW and 0.27 (30%) in RPBE. These are too few for a pass.", "A lower arrangement may exist. A fragment that is no step's reactant has seldom had such a start.", "Of 161 random states and tops on covered faces, a search twice as long from another seed found one lower by over 0.1 eV for 29 (18%), by 1.12 eV at most, and only a higher one for 25. It found one for 1 of the 2 that had none.", "In 14 random cases with no spin in the narrower cells, VASP's r²SCAN+rVV10 gave the saddles' heights over their two ends within 0.008 eV of this program's on average (1.0% of their mean size), and 0.04 eV at worst."], "search": "The learned potential PET-MAD relaxed 124 starts, and then 64 changes to the lowest. Some were set aside, as it bonded to a spectator (24 starts); a spectator rose out of contact with the slab (6 starts); one of the slab's atoms left its site (4 starts); it broke up (2 starts). Another learned potential relaxed the lowest again. DFT relaxed 3 of the proposed structures.", "reaction": "3 SiH4(g) → SiH3SiH2SiH2* + 2.5 H2(g)", "its_energy_eV": {"covered": {"r²SCAN+rVV10": 0.33, "optB88-vdW": 0.35, "RPBE": 1.83, "signs": "agree"}, "clean": {"rev-vdW-DF2": -1.07, "r²SCAN+rVV10": -1.11, "optB88-vdW": -1.1, "RPBE": -0.23}}, "rise_from_the_clean_face_eV": {"r²SCAN+rVV10": 1.44, "optB88-vdW": 1.44, "RPBE": 2.06, "signs": "agree"}, "in_rev-vdW-DF2": {"bonded": "Si to 1 Si and 1 W; H to 1 Si", "bonded_on_the_clean_face": "Si to 1 Si", "bonds_to_the_slab_Å": {"Si1–Si(s)": [2.48], "Si1–W(s)": [2.61], "H3–Si(s)": [1.66]}, "own_bonds_Å": {"Si1–H2": 1.51, "Si1–H3": 1.71, "Si1–Si4": 2.37, "Si4–H5": 1.49, "Si4–H6": 1.49, "Si4–Si7": 2.35, "Si7–H8": 1.49, "Si7–H9": 1.49, "Si7–H10": 1.49}, "bader_charge_e": -0.2, "bader_charges_e": {"Si1": 0.87, "Si4": 1.41, "Si7": 2.0}, "work_function_eV": {"the_layer_alone": 5.55, "with_it": 5.12}, "wavenumbers_cm-1": "43 48 87 103 118 138 205 237 356 407 436 449 488 511 630 646 752 770 840 897 913 916 1193 1426 2061 2148 2160 2164 2167 2184", "to_the_nearest_spectators_Å": ["H6–Br(l) 2.79", "H3–Br(l) 2.89", "H5–Br(l) 2.95"], "structure_Å": "Si1 0.00 0.00 1.30; H2 1.02 -1.01 1.76; H3 -1.20 -1.22 1.34; Si4 -0.90 0.95 3.27; H5 -0.65 2.42 3.31; H6 -2.37 0.71 3.37; Si7 0.23 -0.28 4.92; H8 -0.15 -1.72 4.76; H9 -0.17 0.18 6.28; H10 1.70 -0.14 4.76; W(s) 0.16 0.49 -1.27; Si(s) -1.14 -1.52 -0.30; Br(l) -4.20 -0.91 2.03; Br(l) -1.40 -4.01 2.06; Br(l) -0.99 5.13 2.20"}, "notes_on_the_results": {"doubts": ["SiH3SiH2SiH2*, with the layer, moves an atom of the slab by about 1.56 Å, so it doesn't simply lie on the face as that was cut."]}, "run_times": ["a search for a fragment's layers with the learned potential PET-MAD (100 atoms): 1,198 s on 16 vCPUs (AMD EPYC).", "anneals by molecular dynamics, and relaxations with a learned potential, and not DFT (92 atoms): 98 s on one shared H100.", "relaxations with a learned potential, and not DFT, 2 runs (92 to 102 atoms): 1 to 2 s each on one shared H100.", "rev-vdW-DF2 relaxation of a slab in our DFT code, 8 runs (92 to 102 atoms): 66 to 287 s each on 16 vCPUs (AMD EPYC, Intel Xeon).", "rev-vdW-DF2 single point on a slab in our DFT code, with a search for lower electronic states, 6 runs (92 to 102 atoms): 28 to 471 s each on 16 vCPUs (AMD EPYC, Intel Xeon).", "a search for a fragment's poses with the learned potential PET-MAD (94 atoms): 412 s on 16 vCPUs (AMD EPYC).", "a search for a fragment's poses among spectators with the learned potential PET-MAD (102 atoms): 994 s on 16 vCPUs (Intel Xeon).", "r²SCAN+rVV10 single point on a slab in our DFT code, with a search for lower electronic states, 3 runs (92 to 102 atoms): 108 to 214 s each on 16 vCPUs (AMD EPYC, Intel Xeon).", "optB88-vdW single point on a slab in our DFT code, with a search for lower electronic states, 3 runs (92 to 102 atoms): 35 to 106 s each on 16 vCPUs (AMD EPYC, Intel Xeon).", "RPBE single point on a slab in our DFT code, with a search for lower electronic states, 3 runs (92 to 102 atoms): 25 to 48 s each on 16 vCPUs (AMD EPYC, Intel Xeon).", "rev-vdW-DF2 force constants of an adsorbate by finite differences in our DFT code, 2 runs (102 atoms): 505 to 711 s each on 16 vCPUs (AMD EPYC, Intel Xeon)."]}